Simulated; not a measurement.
{"material": "amorphous Zr₅₂Hf₂₅La₂₃ oxide", "nominal_atomic_percent": {"Hf": 8.67, "La": 7.97, "O": 65.34, "Zr": 18.02}, "how_its_cells_were_made": "The learned potential PET-MAD-S 1.6 cooled 6 melts of about 100 atoms (starting temperature 4400 to 4500 K) at 96 to 290 K/ps, with its pressure corrected to DFT's, to 45% of their starting temperature, and then to 300 K in a few ps. VASP, in r²SCAN+rVV10 without spin, then relaxed each glass's atoms and volume at 0 K. Springs kept the hot anions from pairing. So fast a quench leaves more disorder than a real glass has, and the composition may really crystallise or unmix.", "cell": "Number 3 of 6. One cell's values scatter about the glass's.", "atoms_in_the_cell": {"Hf": 9, "La": 8, "O": 66, "Zr": 18}, "structure": {"method": "A learned potential's quench, last relaxed in r²SCAN+rVV10 by our DFT code.", "cubic_cell_side_angstrom": 10.989, "positions_angstrom": {"Hf": [[9.81, 1.27, 2.89], [5.67, 6.77, 2.97], [1.64, 10.92, 0.68], [5.72, 3.24, 0.82], [1.8, 1.04, 4.02], [3.44, 2.36, 9.62], [3.36, 9.79, 8.57], [7.88, 9.6, 2.78], [4.56, 6.92, 8.18]], "La": [[6.78, 1.29, 8.15], [5.45, 10.23, 0.32], [5.35, 9.63, 5.49], [9.33, 3.83, 5.9], [1.02, 3.54, 1.22], [0.09, 7.15, 2.75], [0.27, 1.19, 8.58], [8.58, 6.72, 0.04]], "O": [[2.46, 5.47, 2.07], [5.06, 5.17, 1.73], [1.48, 5.6, 10.62], [10.38, 7.95, 0.57], [7.27, 6.85, 9.03], [7.3, 3.43, 7.21], [2.94, 5.98, 7.23], [7.58, 4.36, 0.9], [1.7, 8.36, 3.91], [7.49, 10.36, 6.78], [2.19, 2.86, 3.26], [1.37, 8.98, 8.76], [9.17, 10.77, 1.65], [0.21, 4.56, 7.05], [3.44, 8.49, 6.96], [5.46, 5.28, 7.28], [8.95, 1.19, 9.78], [7.58, 5.5, 5.75], [10.8, 6.81, 9.04], [9.96, 3.07, 3.83], [9.33, 1.58, 6.85], [8.22, 0.4, 4.02], [3.24, 10.27, 10.54], [4.96, 1.53, 10.7], [4.8, 10.86, 7.46], [2.19, 5.39, 4.78], [4.18, 7.88, 4.19], [5.99, 7.88, 6.87], [1.8, 2.12, 5.94], [2.61, 0.75, 8.26], [7.57, 8.9, 0.92], [3.66, 3.78, 0.08], [6.77, 3.17, 9.87], [10.79, 3.16, 10.07], [10.88, 0.45, 4.49], [5.12, 5.62, 9.81], [5.15, 8.79, 9.13], [4.54, 7.79, 1.52], [9.6, 2.72, 1.45], [2.87, 10.85, 2.42], [3.3, 0.08, 5.0], [4.64, 2.57, 8.0], [3.15, 7.35, 9.84], [3.92, 3.49, 5.51], [9.7, 5.75, 4.19], [0.06, 10.58, 10.48], [10.71, 10.31, 7.14], [6.81, 8.25, 4.04], [2.04, 3.6, 8.56], [8.95, 4.72, 9.35], [0.62, 7.48, 6.15], [5.72, 1.62, 5.48], [7.3, 3.37, 4.08], [8.86, 8.14, 6.59], [9.13, 8.85, 9.19], [0.67, 1.08, 2.13], [9.37, 8.59, 3.69], [7.11, 10.38, 9.68], [5.96, 10.52, 2.9], [7.61, 6.27, 2.71], [10.16, 5.29, 1.49], [5.14, 5.39, 4.31], [1.78, 8.67, 1.18], [1.87, 1.67, 10.74], [7.01, 1.83, 1.55], [4.84, 2.74, 2.7]], "Zr": [[9.01, 10.25, 10.65], [6.85, 4.86, 8.7], [2.19, 4.21, 6.5], [7.21, 8.76, 8.24], [3.76, 1.46, 6.48], [8.75, 4.44, 2.68], [8.76, 3.03, 10.64], [6.31, 1.57, 3.46], [3.56, 4.34, 3.39], [5.98, 4.05, 5.71], [10.64, 8.33, 7.62], [8.34, 7.11, 4.91], [2.48, 7.3, 5.56], [0.3, 4.82, 9.06], [3.65, 5.88, 0.26], [1.14, 7.75, 10.35], [9.29, 10.9, 5.89], [3.15, 8.88, 2.68]]}}, "density": {"method": "The volume that VASP's r²SCAN+rVV10 gave after the learned potential's quench.", "known_error": "It was 4% from the measured density (root mean square) in 45 oxide glasses and dense films.", "g_per_cm3": 6.78}, "thermal_conductivity": {"method": "Calculated by the harmonic theory of Allen and Feldman, in r²SCAN+rVV10 without spin, by our plane-wave PAW DFT code. That relaxed the cell's atoms again at its volume, to 0.003 eV/Å, and found its force constants by perturbation theory, at 500 eV and Γ. They were interpolated to 4×4×4 wavevectors, with the long-ranged forces of the Born charges. A mode's diffusivity sums its couplings to the others by the heat flux, and we gave that sum's delta function a Gaussian's standard deviation of 1.1 meV, which is four spacings of the lower half of the modes. The modes have Bose–Einstein statistics, and the structure is frozen at every temperature. Anharmonicity, the long free paths of sound waves, any electrons' heat and a film's interfaces are left out.", "known_error": "It usually reads low, and it failed its check on films. For about 55 bulk oxide glasses at room temperature, it gave a median 0.8 of the measured value, and 0.65 to 1.1 for eight in ten. About a quarter of those were measured as diffusivities, which we multiplied by our own heat capacities. For 19 oxide and nitride films the median was 0.8 too, but that range was 0.5 to 1.6, and it predicted the changes between one laboratory's films no better than assuming none. In–Zn and In–Ga–Zn oxides read 0.45 to 0.75, and no oxide of Hf or Zr could be checked. Other temperatures are nearly unchecked, and the cold values can be much lower still, as Si₃N₄'s was at 100 K.", "at_300_k_w_per_m_k": 0.857, "along_x_y_and_z_at_300_k_w_per_m_k": [0.846, 0.843, 0.88], "by_temperature_w_per_m_k": {"100 K": 0.424, "150 K": 0.594, "200 K": 0.715, "250 K": 0.799, "300 K": 0.857, "400 K": 0.926, "500 K": 0.964, "600 K": 0.986}}, "dielectric_response": {"method": "Perturbation theory in r²SCAN+rVV10 by our DFT code, on a shifted 2×2×2 mesh, with the ions' part from the harmonic modes at Γ. One soft mode can dominate that part in a cell.", "known_error": "These weren't themselves checked against measurements. In 356 oxide cells both constants were a median 2% above those of a method in VASP, whose static constant erred by about 25% against measured oxides. That one was 1.6 to 1.8 times too high for five of nine films with much La or Zr, and only 0.4 to 0.6 of the four highest measured constants, those of Nb₂O₅, SrTa₂O₆, LaLuO₃ and a bismuth borate.", "electronic_dielectric_constant": 4.53, "static_dielectric_constant": 22.7, "mean_born_charges_e": {"Hf": 4.99, "La": 4.26, "O": -2.58, "Zr": 5.08}}, "notes_on_the_results": {"remarks": ["1 of the 6 melts showed Bragg peaks at first, and ended amorphous only when cooled again, faster."]}, "run_times": ["r²SCAN+rVV10 relaxation, perturbation theory with a field and Allen–Feldman sums in our DFT code (101 atoms): 691 s on 16 vCPUs (AMD EPYC)."]}